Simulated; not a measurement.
{"formula": "Ni3Pd5", "space_group": "P4/mmm", "property": "magnetic moments under pressure", "method": {"name": "r²SCAN, from cells of slightly less and more volume with the shape and atoms relaxed, at 0 K", "program": "dft", "known_error": "In our tests of r²SCAN on three strongly magnetic metals, the net moment's fall with pressure was within 12% of the measured one in two of them, but three times too small in YFe₂, and in 29 crystals whose d ln m/d ln V was 1 or more, another meta-GGA found no magnetic order in half, and typically differed by a factor of two in the rest."}, "notes": ["The remaining notes are on the crystal's structure and ground state.", "r²SCAN can give a metal moments that are too large, or that the real one lacks, and can choose the wrong order."], "caution": "The crystal's structure or ground state is in some doubt; see the notes after the results.", "structure": {"cell": {"a": 2.732, "c": 14.408}, "sites": [["Ni", "1a", 0, 0, 0], ["Ni", "2h", 0.5, 0.5, 0.3786], ["Pd", "1b", 0, 0, 0.5], ["Pd", "2g", 0, 0, 0.2603], ["Pd", "2h", 0.5, 0.5, 0.1184]], "relaxed_in": "r²SCAN", "starting_structure": "a calculated one from the Alexandria database"}, "values": {"log_moment_slope_with_log_volume": 0.28, "hydrostatic_bulk_modulus_GPa": 187}, "ground_state": {"method": "r²SCAN", "program": "dft", "energy_above_hull_meV_per_atom": 18, "magnetic_order": "ferromagnetic"}, "notes_on_the_results": {"notes": ["With 2% less and more volume (steps of 0.02 in ln V), and the shape and atoms relaxed, in the same magnetic order, the pressure changes by +3.95 and −3.55 GPa, which is a bulk modulus of 187 GPa. Each 1% of volume changes a by 0.32% and c by 0.36%.", "The integral of the spin density's size, which is 0.64 μB per atom, changes by −0.59% when squeezed and by +0.53% when stretched, so d ln m/d ln V is 0.28. The net moment changes by −0.015 and +0.012 μB per formula unit.", "The remaining notes are on the crystal's structure and ground state.", "Learned potentials relaxed some other structures of this formula and put them higher, and DFT didn't calculate them, so one may still be lower."]}, "run_times": {"this_property": ["r²SCAN relaxation in a fixed cell, 7 runs (8 atoms, 800 k-points, spin-polarised): from 18 s to 28 s (both of those: 3 steps) on 16 vCPUs (AMD EPYC), summing to 2.7 min."]}}